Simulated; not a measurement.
{"material": "amorphous Ni₆₆Hf₂₈Si₆", "nominal_atomic_percent": {"Hf": 28.0, "Ni": 66.0, "Si": 6.0}, "how_its_cells_were_made": "The learned potential PET-MAD-S 1.6 cooled 6 melts of about 100 atoms (starting temperature 2200 to 2600 K) at 24 to 29 K/ps, with its pressure corrected to DFT's, to 45% of their starting temperature, and then to 300 K in a few ps. VASP, in r²SCAN at one k-point, without spin, then relaxed each glass's atoms and volume at 0 K. So fast a quench leaves more disorder than a real glass has, and the composition may really crystallise or unmix.", "cell": "Number 4 of 6. One cell's values scatter about the glass's.", "atoms_in_the_cell": {"Hf": 28, "Ni": 66, "Si": 6}, "structure": {"method": "A learned potential's quench, relaxed in r²SCAN by VASP.", "cubic_cell_side_angstrom": 11.033, "positions_angstrom": {"Hf": [[0.4, 8.48, 4.71], [9.67, 10.23, 1.57], [7.93, 8.0, 5.85], [0.63, 3.52, 0.8], [8.28, 6.62, 2.48], [5.46, 4.12, 6.47], [1.17, 10.47, 7.24], [5.35, 10.15, 5.31], [3.38, 1.86, 10.54], [0.91, 8.2, 0.22], [8.33, 2.54, 5.5], [4.79, 7.05, 5.15], [6.76, 9.42, 10.09], [8.07, 2.79, 10.43], [4.31, 10.82, 8.26], [4.11, 4.98, 9.25], [0.86, 5.49, 7.72], [3.08, 0.14, 3.33], [10.91, 1.5, 9.38], [1.55, 5.8, 4.57], [8.7, 5.31, 7.37], [4.53, 3.62, 2.3], [7.2, 1.01, 7.93], [9.32, 9.64, 8.26], [7.72, 2.11, 2.42], [5.22, 7.83, 1.41], [1.21, 2.38, 5.21], [7.5, 5.93, 10.43]], "Ni": [[9.24, 3.99, 1.31], [6.5, 9.32, 7.53], [6.24, 3.47, 4.19], [9.91, 1.58, 0.78], [2.03, 7.82, 2.88], [0.89, 9.86, 2.55], [0.26, 3.06, 7.41], [5.43, 10.23, 2.35], [6.95, 4.37, 1.51], [7.13, 0.2, 1.01], [8.43, 4.37, 3.67], [2.84, 9.47, 5.56], [3.99, 8.72, 3.47], [10.65, 7.59, 2.37], [9.99, 0.98, 6.8], [3.16, 6.84, 0.25], [7.8, 10.88, 5.71], [8.56, 0.26, 10.15], [5.73, 1.15, 3.71], [5.9, 5.74, 3.2], [5.17, 5.55, 0.59], [9.89, 9.93, 5.81], [0.49, 1.25, 2.73], [10.33, 7.53, 6.92], [3.24, 0.82, 6.08], [4.62, 10.53, 0.02], [3.76, 4.74, 4.65], [7.53, 8.85, 1.53], [10.65, 5.14, 2.94], [7.93, 7.55, 8.54], [10.14, 6.06, 0.54], [2.7, 7.11, 8.93], [6.75, 3.93, 8.61], [9.71, 6.47, 4.77], [10.36, 4.29, 5.37], [5.34, 7.35, 9.5], [2.84, 3.66, 6.83], [5.68, 1.62, 5.99], [1.16, 5.73, 10.24], [4.69, 2.39, 8.32], [6.01, 1.1, 10.06], [7.21, 5.64, 5.24], [3.41, 5.95, 6.89], [2.95, 9.45, 1.23], [3.85, 2.45, 4.52], [3.55, 6.03, 2.57], [10.79, 10.22, 10.25], [6.08, 6.39, 7.48], [2.95, 4.43, 0.45], [5.54, 3.35, 10.72], [2.6, 2.01, 1.81], [4.29, 8.31, 7.44], [9.0, 2.88, 8.0], [10.22, 4.27, 9.7], [1.37, 5.94, 1.63], [6.52, 8.36, 3.69], [0.68, 8.48, 8.7], [9.53, 0.66, 4.05], [1.74, 3.57, 9.35], [2.15, 10.5, 9.82], [9.01, 8.87, 3.69], [9.13, 8.3, 10.83], [10.07, 6.68, 9.28], [5.11, 1.39, 1.38], [0.8, 10.99, 4.77], [1.87, 3.78, 3.15]], "Si": [[1.26, 0.31, 0.77], [2.04, 7.81, 6.84], [10.22, 2.95, 3.31], [2.33, 1.81, 7.98], [7.48, 10.53, 3.36], [3.64, 8.77, 10.1]]}}, "density": {"method": "The volume that VASP's r²SCAN gave after the learned potential's quench.", "known_error": "Against 31 measured amorphous metals it was 3% high on average, and its root-mean-square error in a change was 9%.", "g_per_cm3": 11.2}, "resistivity": {"method": "Calculated by the Kubo–Greenwood formula, in r²SCAN without spin, by our plane-wave PAW DFT code, at 500 eV on a shifted 3×3×3 mesh. The formula's delta function is broadened to a half-width of 0.1 eV at 1/e of its height. The conductivity is averaged over the axes. The structure is VASP's relaxed one, with no thermal motion, so the temperature enters only by the Fermi function. Spin–orbit coupling, localisation beyond the cell, and a real sample's impurities, voids and surfaces are left out.", "known_error": "It narrowly missed our bar on 93 measured amorphous metals with under 40% of Mn, Fe and Co. It was about 10% low on average, and the root-mean-square error of the logarithm was 26% (32% among films), against 53% for one constant. By a split made afterwards, the 71 that are based on transition metals give 21% against 28%, with 83% of clearly different pairs in the right order, where our bar is 85%. All ten that measure over 300 µΩ cm came out at 0.4 to 0.7 of that. Only one of the 93 held nitrogen, and none was a boride or phosphide of an early transition metal.", "at_300_k_microohm_cm": 158.0, "at_other_broadenings_microohm_cm": {"0.05 eV": 163.0, "0.2 eV": 158.0, "0.4 eV": 160.0}, "notes_on_the_results": {"cautions": ["Among the checked alloys that were calculated at 100 to 200 µΩ cm, one constant did as well as this method (22%), so a small difference from another such alloy may not be real."]}}, "density_of_states": {"method": "Our sums over the same levels, in r²SCAN without spin, by our plane-wave PAW DFT code, each broadened by exp(−x²/s²) with s = 0.15 eV, and counting both spins.", "known_error": "It wasn't checked against measurements. A measured Sommerfeld coefficient is larger than the bare one, by the electrons' coupling to vibrations and spins.", "at_the_fermi_level_per_ev_and_atom": 0.66}, "run_times": ["r²SCAN ground state and Kubo–Greenwood sums in our DFT code (100 atoms): 394 s on 16 vCPUs (AMD EPYC)."]}